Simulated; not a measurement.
{"formula": "Ca2AlTaO6", "space_group": "P2_1/c", "property": "Seebeck coefficient against doping and temperature", "of": {"carriers": "electrons"}, "method": {"name": "Boltzmann equation at a constant relaxation time, on r²SCAN's bands with spin–orbit coupling", "program": "The DFT code and BoltzTraP2 26.3.1"}, "notes": ["BoltzTraP2 interpolated the bands from 246 k-points that symmetry leaves distinct, and misses further points near the edges by about 1 meV.", "Each mass is that of one parabolic band with as many electrons and the same conductivity or Seebeck coefficient.", "The values without an axis are for grains of all orientations side by side. In so low a symmetry the axes are the conductivity's principal ones, which are found anew at each doping and temperature.", "While one sign of carrier conducts, the coefficient depends on how the relaxation time changes with energy, and not on its length. The second set of values has scattering in proportion to the density of states, which in doped crystals missed measurements by more, nearly always falling short, and sometimes had the wrong sign.", "Doping only moves the Fermi level in the static crystal's bands, which is crude at 10²¹ per cm³. Phonon drag and polarons are left out, and whether the crystal can be so doped or so heated isn't calculated.", "The remaining notes are on the crystal's structure and ground state.", "In a wide-gap oxide of Ti, V, Nb, Ta, Mo or W, the gap in r²SCAN is typically 0 to 15% below the measured edge of absorption, by our tests."], "caution": "Some of these results are doubtful; see the notes after them.", "structure": {"cell": {"a": 5.361, "b": 5.423, "c": 9.299, "beta": 125.07}, "sites": [["Ca", "4e", 0.2415, 0.0359, 0.749], ["Al", "2a", 0, 0, 0], ["Ta", "2d", 0.5, 0, 0.5], ["O", "4e", 0.1705, 0.2173, 0.4627], ["O", "4e", 0.2449, 0.709, 0.4621], ["O", "4e", 0.3172, 0.0163, 0.2452]], "relaxed_in": "r²SCAN", "starting_structure": "a calculated one from the Open Quantum Materials Database"}, "values": {"net_doping_per_cm3": [1e+18, 1e+19, 1e+20, 1e+21], "seebeck_coefficient_microvolt_per_K": {"300 K": [-587, -391, -212, -89], "600 K": [-713, -516, -322, -151], "900 K": [-774, -576, -379, -192]}, "seebeck_coefficient_with_scattering_by_density_of_states_microvolt_per_K": {"300 K": [-494, -299, -124, -31], "600 K": [-613, -415, -224, -70], "900 K": [-684, -486, -290, -111]}, "seebeck_coefficient_by_axis_microvolt_per_K": {"best conducting": {"300 K": [-581, -384, -204, -79], "600 K": [-698, -500, -307, -166], "900 K": [-788, -590, -393, -205]}, "second": {"300 K": [-591, -396, -219, -97], "600 K": [-727, -529, -336, -136], "900 K": [-759, -561, -364, -178]}, "third": {"300 K": [-591, -395, -218, -91], "600 K": [-717, -519, -325, -152], "900 K": [-774, -576, -379, -190]}}, "conductivity_over_relaxation_time_1e18_per_ohm_m_s": {"300 K": [0.015, 0.15, 1.4, 12], "600 K": [0.012, 0.12, 1.2, 10], "900 K": [0.009, 0.09, 0.89, 7.9]}, "conductivity_over_relaxation_time_by_axis_1e18_per_ohm_m_s": {"best conducting": {"300 K": [0.019, 0.19, 1.8, 13], "600 K": [0.014, 0.14, 1.3, 11], "900 K": [0.01, 0.1, 0.99, 9.1]}, "second": {"300 K": [0.014, 0.14, 1.4, 12], "600 K": [0.012, 0.12, 1.2, 11], "900 K": [0.0097, 0.097, 0.95, 8.1]}, "third": {"300 K": [0.012, 0.12, 1.1, 9.8], "600 K": [0.0096, 0.096, 0.94, 8.3], "900 K": [0.0074, 0.074, 0.73, 6.5]}}, "fermi_level_above_the_conduction_band_bottom_eV": {"300 K": [-0.11, -0.04, 0.02, 0.14], "600 K": [-0.29, -0.17, -0.04, 0.1], "900 K": [-0.5, -0.32, -0.14, 0.05]}, "conductivity_mass_in_electron_masses": {"300 K": [1.9, 1.9, 2.0, 2.4], "600 K": [2.4, 2.4, 2.4, 2.8], "900 K": [3.1, 3.1, 3.2, 3.6]}, "seebeck_mass_in_electron_masses": {"300 K": [2.1, 2.1, 2.3, 3.1], "600 K": [2.7, 2.8, 2.8, 3.1], "900 K": [2.9, 2.9, 2.9, 3.0]}, "highest_power_factor_over_relaxation_time_1e10_W_per_m_K2_s": {"300 K": 9.5, "600 K": 23, "900 K": 29}, "doping_at_that_power_factor_per_cm3": {"300 K": 7e+20, "600 K": 1e+21, "900 K": 1e+21}, "seebeck_coefficient_at_that_power_factor_microvolt_per_K": {"300 K": -104, "600 K": -151, "900 K": -192}, "gap_of_these_bands_eV": 4.68}, "ground_state": {"method": "r²SCAN", "program": "dft", "energy_above_hull_meV_per_atom": 0, "magnetic_order": "none"}, "notes_on_the_results": {"notes": ["The bands have a gap of 4.68 eV, against a gap of 4.77 eV without spin–orbit coupling.", "Within 0.3 eV of their bottom, the conduction bands have minima at Γ (one valley), at Γ (one valley, 0.06 eV higher) and at the zone-boundary point k = (0.5, 0.5, −0.5) (one valley, 0.29 eV higher). Here k is in the reciprocal axes of the conventional cell. Valleys with a barrier of under 15 meV between them count as one.", "The highest power factor is sought among the dopings of 10¹⁷ to 10²¹ per cm³ that give the coefficient the carriers' own sign, and leave the Fermi level within 0.5 eV of the gap. At 600 and 900 K it is still rising at one of those limits."], "on_the_method": {"known_error": "In our only tests with gaps over 1 eV in r²SCAN, on three oxides and TiCoSb, whose gaps reach 2.2 eV, it fell short of all 14 measured coefficients, typically by a third."}}, "run_times": {"this_property": ["r²SCAN+SOC single point with band energies, 2 runs (20 atoms, 36 k-points): 35 s (bands at 63 k-points) and 1.8 min (bands at 223 k-points) on 16 vCPUs (AMD EPYC).", "BoltzTraP2, band interpolation and Boltzmann transport (20 atoms, 20 bands, 246 irreducible k-points): 8 s on 4 vCPUs (AMD EPYC).", "BoltzTraP2, band interpolation and search for valleys (20 atoms, 20 bands, 246 irreducible k-points): 3 s on 4 vCPUs (AMD EPYC).", "Together these used 38 vCPU-minutes."]}}